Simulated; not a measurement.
{"formula": "KHgNbBr6", "space_group": "P-31c", "property": "electric field gradients and quadrupole couplings", "method": {"name": "r²SCAN+rVV10", "program": "dft", "known_error": "These runs use's own PAW data, which differ from the ground state's."}, "notes": ["The gradients are for atoms at rest. Vzz is the tensor's principal value of largest size. A coupling is the size of eQVzz/h, for the isotope's tabulated quadrupole moment Q (Stone, IAEA, INDC(NDS)-0833, 2021).", "Spin–orbit coupling is left out, which can move the gradients at and beside Hg. In our tests it moved some heavy elements' by next to nothing, and Bi's in Bi₂Se₃ by over half.", "We haven't compared a gradient at Hg with measurement, so the known error doesn't cover it."], "caution": "The crystal's structure or ground state is in some doubt; see the notes after the results.", "values": {"sites": {"K": {"Vzz_1e21_V_per_m2": 0.84, "asymmetry": 0.0, "isotope": "39K", "quadrupole_coupling_size_MHz": 1.23, "highest_NQR_line_MHz": 0.614}, "Hg": {"Vzz_1e21_V_per_m2": 2.76, "asymmetry": 0.0, "Vzz_axis": "along c", "isotope": "201Hg", "quadrupole_coupling_size_MHz": 25.9, "highest_NQR_line_MHz": 12.9}, "Nb": {"Vzz_1e21_V_per_m2": 1.53, "asymmetry": 0.0, "isotope": "93Nb", "quadrupole_coupling_size_MHz": 11.8, "highest_NQR_line_MHz": 1.97}, "Br": {"Vzz_1e21_V_per_m2": 18.1, "asymmetry": 0.16, "isotope": "79Br", "quadrupole_coupling_size_MHz": 135, "highest_NQR_line_MHz": 67.9}}}, "structure": {"cell": {"a": 7.919, "c": 11.787}, "sites": [["K", "2c", "1/3", "2/3", 0.25], ["Hg", "2b", 0, 0, 0], ["Nb", "2d", "2/3", "1/3", 0.25], ["Br", "12i", 0.0688, 0.4102, 0.6247]], "relaxed_in": "r²SCAN+rVV10", "starting_structure": "a calculated one from the Alexandria database"}, "ground_state": {"method": "r²SCAN+rVV10", "program": "dft", "energy_above_hull_meV_per_atom": 114, "magnetic_order": "none"}, "notes_on_the_results": {"notes": ["The remaining notes are on the crystal's structure and ground state.", "In r²SCAN+rVV10, a gap as narrow as this crystal's is often half the real one, or less."]}, "run_times": {"this_property": ["r²SCAN+rVV10 single point with electric field gradients (18 atoms, 81 k-points): 41 s on 4 vCPUs (Intel Xeon)."]}}